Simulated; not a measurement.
{"formula": "BaTi2O5", "space_group": "C2/m", "property": "surface energy and band edges", "of": {"face": "(0 0 1)", "termination": "half a plane of Ba, with O at 0.69 Å beneath it as cut"}, "method": {"name": "r²SCAN on a slab, with HSE06 for the band edges that are marked so", "program": "dft", "known_error": "In our tests on ten faces, ionisation energies were on average 0.4 eV off in HSE06 and 0.8 in r²SCAN, and up to 1.1 and 1.7 too low (MgO), and seven faces' affinities 0.3 and 0.4 eV off on average, and up to 0.9 and 1.2; the surface energy is untested."}, "notes": ["The cut leaves half of one plane on each side, and a face that ends in a whole plane can have very different values.", "The cut breaks 18.2 Ba–O (2.81 to 3.03 Å) and 12.2 Ti–O (2.17 to 2.55 Å) bonds per nm², for the two new faces together.", "The slab is bare and stoichiometric. A learned potential (PET-OMat) chose its cut and starting positions, from which r²SCAN relaxed it, with its middle held. A reconstruction may have been missed.", "The remaining notes are on the crystal's structure and ground state.", "A measured crystal that otherwise matches it is reported with a distortion to a lower symmetry, which the calculated one lacks.", "A real form can lie above another if it is made at high pressure or temperature. DFT can also misrank two forms, as r²SCAN puts rutile above anatase, and hcp Co above bcc.", "The gap in r²SCAN is typically 20 to 30% too narrow, by our tests."], "caution": "Some of these results are doubtful; see the notes after them.", "structure": {"cell": {"a": 16.938, "b": 3.885, "c": 9.525, "beta": 103.04}, "sites": [["Ba", "2a", 0, 0, 0], ["Ba", "4i", 0.1311, 0, 0.4843], ["Ti", "4i", 0.2945, 0, 0.1267], ["Ti", "4i", 0.3331, 0, 0.8031], ["Ti", "4i", 0.4617, 0, 0.2907], ["O", "2d", 0, 0.5, 0.5], ["O", "4i", 0.0344, 0, 0.7085], ["O", "4i", 0.1756, 0, 0.1619], ["O", "4i", 0.2353, 0, 0.8996], ["O", "4i", 0.2887, 0, 0.6221], ["O", "4i", 0.3479, 0, 0.3133], ["O", "4i", 0.3923, 0, 0.0747], ["O", "4i", 0.4417, 0, 0.7882]], "relaxed_in": "r²SCAN", "starting_structure": "a calculated one from the Materials Project", "slab": {"atoms": 144, "thickness_A": 27.8, "surface_cell": {"a": 7.77, "b": 8.69, "gamma": 102.9}}}, "values": {"surface_energy_J_per_m2": 0.77, "ionisation_energy_eV": 4.48, "electron_affinity_eV": 2.19, "ionisation_energy_hse06_eV": 5.13, "electron_affinity_hse06_eV": 1.75, "gap_at_face_eV": 2.29, "tensile_surface_stress_averaged_over_directions_N_per_m": 0.7, "outer_atoms_move_out_from_slab_middle_A": {"Ba": -0.24}}, "ground_state": {"method": "r²SCAN", "program": "dft", "energy_above_hull_meV_per_atom": 8, "magnetic_order": "none"}, "notes_on_the_results": {"notes": ["The surface stress isn't converged with thickness: a thinner slab gives 1.2 N/m.", "The remaining notes are on the crystal's structure and ground state.", "Another structure of this formula, one from the Materials Project in space group Pnma, lies 6 meV per atom below the crystal."]}, "run_times": {"this_property": ["The learned potential PET-OMat, first guess at the structure, which DFT may not use (24 atoms): 10 s on 4 vCPUs (Intel Xeon).", "The learned potential PET-OMat, screening and relaxations of candidate slabs, 4 runs: from 12 s (at most 128 atoms) to 8.1 min (at most 128 atoms, 15 faces) on 16 vCPUs (AMD EPYC), summing to 12 min.", "r²SCAN relaxation in a fixed cell, 6 runs (cell with vacuum): from 42 s (48 atoms, 10 k-points, 9 steps) to 5.3 min (144 atoms, 2 k-points, 10 steps) on 16 vCPUs (AMD EPYC), summing to 13 min.", "r²SCAN single point, 14 runs: from 12 s (48 atoms, 3×3×3 k-mesh) to 3.6 min (72 atoms, 18 k-points, cell with vacuum) on 16 vCPUs (AMD EPYC), summing to 17 min.", "r²SCAN single point (24 atoms, 54 k-points): 19 s on 4 vCPUs (AMD EPYC).", "r²SCAN single point with band energies, 3 runs (cell with vacuum): from 96 s (72 atoms, 18 k-points, bands at 21 k-points) to 5.6 min (216 atoms, 6 k-points, bands at 14 k-points) on 16 vCPUs (AMD EPYC), summing to 9.8 min.", "r²SCAN single point with band energies, 2 runs (24 atoms, 36 k-points, bands at 1 k-point): 11 to 12 s each on 4 vCPUs (AMD EPYC).", "HSE06 single point with band energies (24 atoms, 36 k-points, bands at 2 k-points): 36 s on 16 vCPUs (AMD EPYC).", "HSE06 single point, 2 runs (cell with vacuum): 2.1 h (96 atoms, 4 k-points) and 2.9 h (144 atoms, 2 k-points) on 32 vCPUs.", "HSE06 single point (48 atoms, 8 k-points, cell with vacuum): 24 min on 16 vCPUs (AMD EPYC).", "Together these used 183 vCPU-hours.", "These runs were for 3 cuts of its faces together."]}}